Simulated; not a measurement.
{"material": "amorphous As₃₅Sb₃₀Se₃₅", "family": "infrared chalcogenide glasses", "design": {"base": "As", "second": "Sb", "second_percent": 30, "third": "Se", "third_percent": 35, "fourth": null, "fourth_percent": 0}, "nominal_atomic_percent": {"As": 35.0, "Sb": 30.0, "Se": 35.0}, "method": "A learned potential (a NEP) cooled 6 melts of about 99 atoms (starting temperature 1200 K) at 0.7 K/ps, under 0.3 GPa, and another, PET-MAD, annealed them. r²SCAN+rVV10 then relaxed each glass's atoms and volume at 0 K. The melts were cooled under a load, which was chosen to bring six trial glasses near their measured densities. So fast a quench leaves more disorder than a real glass has, and the composition may really crystallise or unmix. VASP then calculated the cells in r²SCAN+rVV10 at one k-point, without spin. A cell counts as relaxed if no force is over 0.15 eV/Å. A learned potential proposes how the ions follow a strain or a field, and directions in which it slides are pinned. That can leave one cell's modulus a fifth too high. The moduli are Voigt's averages, an upper bound. Neighbours are counted within 0.4 Å of the sum of their covalent radii but not across four-membered rings, and their means are over the atoms. The mean bond length averages each kind of bond's median. The formation energy is from the elements' crystals and molecules, whose runs had their own cutoff and k-meshes, with no correction. The electrons' responses are plain r²SCAN's. The spectrum is of independent electrons on a finer mesh, with the empty bands raised by HSE06's shift. Tauc's line is fitted where α is 100,000 to 400,000 per cm. The index is at 1550 nm, from that spectrum alone. The index leaves out the defects' absorption, below the Tauc gap or under 0.25 eV in r²SCAN. A nearly gapless cell's index can be a fifth from the others'.", "check_against_measurements": {"summary": "Against measurements on chalcogenide films and glasses, this method's mean error, and its root-mean-square error in a change, were: density 3% low and 4% (32 cases, and 1 with no value); Young's modulus 14% low and 20% (32 cases); index 7% high and 11% (18 cases); dielectric constant κ 4% high and 24% (8 cases, and 2 with no value); Tauc gap 22% low and 29% (27 cases). Over amorphous materials of all sorts, they were 1% high and 2% for 50 bond lengths, and 1% high and 13% for 53 coordination numbers. Between like materials the Tauc gap did no better than predicting no change. There were too few cases to judge dielectric constant κ. No formation energy or thermal conductivity was compared.", "properties": {"density": {"bar": "met", "least_change_taken_as_resolved": "10%"}, "Young's modulus": {"bar": "missed, with an error in a change of 20%, against a bar of 13% and 44% for predicting no change", "least_change_taken_as_resolved": "22%"}, "refractive index": {"bar": "missed, with an error in a change of 11%, against a bar of 3.5% and 22% for predicting no change", "least_change_taken_as_resolved": "13%"}, "mean bond length": {"bar": "missed, with an error in a change of 2.7% among films, against a bar of 2% and 22% for predicting no change", "least_change_taken_as_resolved": "4%"}, "mean coordination number": {"bar": "missed, with an error in a change of 13% (15% among films), against a bar of 10% and 69% for predicting no change", "least_change_taken_as_resolved": "17%"}}, "failed": {"Tauc gap, between like materials": "an error in a change of 29%, against a bar of 9% and 24% for predicting no change"}}, "remarks": ["Tauc's line is fitted to the cells' mean r²SCAN spectrum of independent electrons, raised by that much, where α is 100,000 to 400,000 cm⁻¹."], "density_g_per_cm3": {"mean": 5.245, "standard_error": 0.013, "cells": 6}, "youngs_modulus_gpa": {"mean": 24.406, "standard_error": 0.848, "cells": 6}, "refractive_index": {"mean": 4.175, "standard_error": 0.087, "cells": 4}, "static_dielectric_constant": {"mean": 27.466, "standard_error": 3.242, "cells": 2}, "tauc_gap_ev": {"mean": 0.737, "standard_error": 0.022, "cells": 4}, "mean_coordination": {"mean": 2.707, "standard_error": 0.013, "cells": 6}, "mean_bond_length_angstrom": {"mean": 2.607, "standard_error": 0.002, "cells": 6}, "formation_energy_ev_per_atom": {"mean": -0.032, "standard_error": 0.003, "cells": 6}, "reuss_lower_bound_on_youngs_modulus_gpa": 21.901, "neighbours": {"As": {"As": {"number": 1.923, "median_distance_angstrom": 2.488}, "Sb": {"number": 0.788, "median_distance_angstrom": 2.726}, "Se": {"number": 0.361, "median_distance_angstrom": 2.426}}, "Sb": {"As": {"number": 0.921, "median_distance_angstrom": 2.726}, "Sb": {"number": 0.225, "median_distance_angstrom": 2.951}, "Se": {"number": 1.938, "median_distance_angstrom": 2.638}}, "Se": {"As": {"number": 0.361, "median_distance_angstrom": 2.426}, "Sb": {"number": 1.659, "median_distance_angstrom": 2.638}}}, "spectrum": {"note": "Near and below the gap it includes the defect states that so fast a quench leaves.", "photon_energy_ev": [0.2, 0.7, 1.2, 1.7, 2.2, 2.7, 3.2, 3.7], "epsilon_2": [0.0, 1.121, 4.955, 9.522, 12.501, 14.864, 15.93, 15.554]}, "notes_on_the_results": {"remarks": ["Cell 3 gave no response to a field. The electrons didn't reach self-consistency.", "Cell 4 gave no response to a field. Its gap in r²SCAN is under 0.25 eV, which is too narrow for a finite field.", "HSE06's highest filled and lowest empty levels at Γ, which may be a defect's, lie 0.90, 0.75, 1.13, 0.67 eV apart in the cells. It puts the six levels on each side of the gap 0.32 eV further apart, on average, than r²SCAN does.", "The cells' own indices are 4.000, 4.357, 4.058, 4.285, and those cells' mean density is 5.261 g/cm³.", "These cells' mean spectrum absorbs at the index's wavelength (α is about 20,000 cm⁻¹), so that figure is the real part."]}, "run_times": ["melt and quench on a learned NEP in LAMMPS, and an anneal on PET-MAD-S 1.6, 6 runs (98 to 102 atoms): 772 to 1,178 s each on 4 vCPUs (AMD EPYC, Intel Xeon).", "r²SCAN+rVV10 relaxation in VASP, 6 runs (98 to 102 atoms): 893 to 2,186 s each on 16 vCPUs (AMD EPYC, Intel Xeon).", "r²SCAN response to a field in VASP, 2 runs (98 to 99 atoms): 2,693 to 8,177 s each on 16 vCPUs (AMD EPYC).", "r²SCAN+rVV10 force constants in VASP, 2 runs (98 to 99 atoms): 541 to 872 s each on 16 vCPUs (AMD EPYC, Intel Xeon).", "r²SCAN+rVV10 elastic constants in VASP, 6 runs (98 to 102 atoms): 803 to 1,860 s each on 16 vCPUs (AMD EPYC, Intel Xeon).", "HSE06 levels in VASP, 4 runs (98 to 99 atoms): 217 to 254 s each on 16 vCPUs (AMD EPYC).", "r²SCAN optical spectrum in VASP, 4 runs (98 to 99 atoms): 516 to 1,262 s each on 16 vCPUs (AMD EPYC).", "r²SCAN response to a field in VASP, with no result, 2 runs: 85 to 3,947 s each on 16 vCPUs (AMD EPYC, Intel Xeon)."]}